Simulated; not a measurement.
{"material": "TiSi on InP(110)", "family": "semiconductors under one contact", "design": {"semiconductor": "InP", "face": "(110)", "contact": "TiSi"}, "name": "TiSi on InP(110)", "semiconductor": "InP", "semiconductor_face": "(110)", "contact": "TiSi", "contact_structure": "FeB type", "contact_space_group": "Pnma", "spin": "none, so any magnetic order is left out", "terminating_element": null, "segregated_element": null, "method": "Periodic cells of alternating semiconductor and contact, each with two interfaces and its own orientation of the contact, which takes the strain. The learned potential PET-MAD chose each cell's endings and arrangement. Our DFT code then relaxed all but the semiconductor's middle in r²SCAN (PAW, 480 eV). A barrier joins r²SCAN's Fermi level to the bulk's HSE06 band edges through the electrostatic potential in that middle, with spin–orbit coupling in the valence edge. It and the interface energy are means of the cell's two interfaces. The interface energy is against the bulk semiconductor and the strained contact, whose strain energy is the learned potential's, at the chemical potentials given, which are in the middle of any range that is left free, and against the pure element for any added atoms. That with no reservoir has each cell at the potentials that favour it least, of those that the two crystals allow. A relaxation has settled once its forces are under 0.12 eV/Å and the next step promises under 0.03 eV, or once they are under 0.35 eV/Å and two steps have gained under 0.03 eV.", "check_against_measurements": {"summary": "The calculated electron barriers were compared with 84 published values, for cleanly laid metals and a few silicides on 16 semiconductors, and their difference between two semiconductors under one contact was 0.42 eV off (root mean square), or 0.38 eV without two partly finished cases. Diamond, SiC, GaN and ZnO were then set aside, as their barriers had been 0.6 to 1.2 eV off in separate checks of changing the contact, and on the other eleven it was 0.30 eV off, against 0.58 eV for predicting none, with barriers that were 0.16 eV too low on average, and nearly 0.4 eV on ZnS, ZnTe and CdTe. The difference between two contacts on one III–V crystal was worse than predicting none, and so was that between two nitrides or other such compounds on Si or Ge. On Ge, counting a later comparison, six of the seven contacts that were calculated under 0.35 eV measure 0.49 to 0.60. The ordered alloys, InAs, GaSb, AlSb, AlP, BP, BAs, BeTe, CdSe, the polar faces of CdS, compound contacts on any of these but Si and Ge, hole barriers, interface energies and the effect of changing the face are unchecked.", "properties": {"electron barrier": {"bar": "missed, with an error in a change of 0.42 eV, against a bar of 0.40 and 1.50 for predicting no change, once two partly finished cases are counted", "least_change_taken_as_resolved": "0.45 eV"}}, "failed": {"a barrier's change between two contacts on one III–V crystal": "an error in a change of 0.22 eV, against a bar of 0.40 and 0.17 for predicting no change", "a barrier's change between two nitrides or other such compounds on Si or Ge": "an error in a change of 0.36 eV, against a bar of 0.40 and 0.26 for predicting no change"}}, "notes": ["every interface is clean and at 0 K; the search lets the outer 3 to 4 Å of each crystal mix, which for a reactive metal can take up most or all of the contact, as that may be only 11 Å thick", "the search is short and can miss the lowest arrangement, and the barriers have no image lowering or band bending", "the k-mesh is shifted to leave out the zone's centre, so states at a band's very edge aren't sampled; a negative barrier means that the Fermi level lies in the band, and its size is rough", "VASP supplied the band edges' small steps from the k-mesh to the true extrema, and the spin–orbit shift"], "caution": "Some of these results are doubtful; see the notes after them.", "electron_barrier_eV": 0.21, "hole_barrier_eV": 1.13, "hse06_band_gap_eV": 1.34, "interface_energy_J_per_m2": 0.46, "interface_energy_with_no_reservoir_J_per_m2": 1.55, "values_are": "means over the cells", "cells_without_a_result": 0, "barrier_standard_error_eV": 0.14, "barrier_standard_error_is": "from the difference between a cell's two interfaces", "chemical_potentials_against_the_elements_eV": {"In": -0.38, "P": -0.38, "Ti": -0.8, "Si": -0.8}, "cells": [{"contact_face": "(100)", "contact_strains_percent": [-3.4, -6.2], "area_angstrom2": 49.3, "formula": "In23P26Si24Ti32", "electron_barrier_eV": 0.12, "hole_barrier_eV": 1.21, "interface_energy_J_per_m2": 0.23, "rough_electron_barriers_at_the_semiconductors_upper_and_lower_faces_from_the_field_in_its_middle_eV": [-0.12, 0.37], "depth_of_the_deepest_atom_whose_bonding_differs_from_the_bulks_angstrom": 4.1, "k_mesh": [4, 4, 1], "largest_force_eV_per_angstrom": 0.066, "relaxation_settled": true, "thickest_mixed_layer_angstrom": 1.5, "contact_atoms": 56, "contact_atoms_over_3.6_angstrom_from_the_semiconductors": 36, "structure_from_the_learned_potential": {"lattice_angstrom": [[0.0, 5.904, 0.0], [-8.349, 0.0, 0.0], [-0.944, -2.434, 40.853]], "species": ["Si", "Si", "Si", "Si", "Si", "Si", "Ti", "Ti", "Ti", "Ti", "Ti", "Ti", "P", "P", "P", "In", "Ti", "P", "In", "In", "P", "P", "In", "P", "In", "In", "P", "In", "In", "P", "P", "In", "In", "P", "P", "In", "In", "P", "P", "In", "In", "P", "P", "In", "In", "P", "P", "In", "In", "P", "P", "In", "In", "P", "P", "In", "In", "Ti", "In", "P", "P", "P", "P", "Ti", "Ti", "Ti", "Ti", "Ti", "Ti", "Si", "Si", "Si", "Si", "Si", "Si", "Ti", "Ti", "Ti", "Ti", "Ti", "Ti", "Si", "Si", "Si", "Si", "Si", "Si", "Ti", "Ti", "Ti", "Ti", "Ti", "Ti", "Si", "Si", "Si", "Si", "Si", "Si", "Ti", "Ti", "Ti", "Ti", "Ti", "Ti"], "cartesian_positions_angstrom": [[-3.927, 1.603, -16.507], [-1.157, 3.554, -16.5], [-6.696, 5.511, -16.477], [-1.722, 1.404, -15.821], [-7.316, 3.365, -15.796], [-4.464, 5.38, -15.791], [-3.174, 3.469, -15.007], [-0.401, 5.426, -15.002], [-5.937, 1.52, -14.989], [-5.935, 4.445, -14.022], [-0.491, 2.409, -13.87], [-3.096, 0.631, -13.822], [-7.252, 0.472, -13.273], [-1.852, 4.402, -13.24], [-4.545, 2.532, -13.238], [-6.851, 2.697, -11.842], [-0.424, 5.481, -11.762], [-1.772, 1.519, -11.753], [-4.344, 5.182, -11.699], [-1.996, 2.922, -9.548], [-8.326, 4.541, -9.469], [-4.132, 4.345, -9.323], [-6.264, 2.909, -9.206], [-2.078, 1.533, -7.369], [-0.062, 5.892, -7.308], [-4.117, 5.914, -7.303], [-6.269, 1.389, -7.225], [-2.087, 2.952, -5.218], [-6.262, 2.952, -5.218], [-4.174, 4.428, -5.218], [0.0, 4.428, -5.218], [0.0, 0.0, -3.131], [-4.174, 0.0, -3.131], [-2.087, 1.476, -3.131], [-6.262, 1.476, -3.131], [-6.262, 2.952, -1.044], [-2.087, 2.952, -1.044], [0.0, 4.428, -1.044], [-4.174, 4.428, -1.044], [-4.174, 0.0, 1.044], [0.0, 0.0, 1.044], [-6.262, 1.476, 1.044], [-2.087, 1.476, 1.044], [-2.087, 2.952, 3.131], [-6.262, 2.952, 3.131], [-4.174, 4.428, 3.131], [0.0, 4.428, 3.131], [0.0, 0.0, 5.218], [-4.174, 0.0, 5.218], [-2.087, 1.476, 5.218], [-6.262, 1.476, 5.218], [-6.299, 3.008, 7.263], [-2.097, 2.858, 7.368], [-0.008, 4.568, 7.388], [-4.158, 4.408, 7.425], [-7.536, 0.799, 8.812], [-2.356, 1.434, 9.864], [-4.197, 4.162, 9.923], [-8.069, 3.59, 10.01], [-5.517, 0.11, 10.229], [-2.596, 4.98, 11.423], [-5.545, 2.961, 11.449], [-0.015, 1.037, 11.46], [-4.175, 0.981, 12.1], [-6.817, 5.051, 12.134], [-1.369, 2.995, 12.274], [-6.908, 2.018, 13.192], [-4.1, 3.978, 13.204], [-1.337, 0.038, 13.238], [-8.206, 3.909, 14.033], [-2.694, 1.902, 14.052], [-5.427, 5.861, 14.06], [-4.892, 2.117, 14.717], [-7.648, 0.147, 14.716], [-2.085, 4.051, 14.722], [-3.426, 0.048, 15.647], [-0.649, 2.03, 15.632], [-6.214, 4.001, 15.648], [-3.435, 3.007, 16.579], [-0.644, 4.982, 16.574], [-6.21, 1.044, 16.58], [-2.101, 1.136, 17.525], [-7.671, 3.105, 17.523], [-4.885, 5.072, 17.531], [-5.437, 2.898, 18.129], [-2.649, 4.864, 18.124], [-8.217, 0.93, 18.123], [-4.107, 1.019, 19.081], [-1.323, 2.987, 19.08], [-6.892, 4.955, 19.081], [-4.106, 3.971, 20.003], [-1.322, 0.036, 20.0], [-6.892, 2.002, 20.001], [-2.65, 1.915, 20.956], [-8.215, 3.881, 20.96], [-5.436, 5.85, 20.958], [-4.887, 2.121, 21.558], [-2.098, 4.09, 21.554], [-7.667, 0.154, 21.564], [-3.426, 0.06, 22.495], [-0.643, 2.027, 22.51], [-6.211, 3.997, 22.504], [-3.428, 3.014, 23.431], [-0.642, 4.969, 23.446], [-6.218, 1.058, 23.454]]}, "structure_relaxed_in_r2scan": {"lattice_angstrom": [[0.0, 5.904, 0.0], [-8.349, 0.0, 0.0], [-0.948, -2.447, 40.86]], "species": ["Si", "Si", "Si", "Si", "Si", "Si", "Ti", "Ti", "Ti", "Ti", "Ti", "Ti", "P", "P", "P", "In", "Ti", "P", "In", "In", "P", "P", "In", "P", "In", "In", "P", "In", "In", "P", "P", "In", "In", "P", "P", "In", "In", "P", "P", "In", "In", "P", "P", "In", "In", "P", "P", "In", "In", "P", "P", "In", "In", "P", "P", "In", "In", "Ti", "In", "P", "P", "P", "P", "Ti", "Ti", "Ti", "Ti", "Ti", "Ti", "Si", "Si", "Si", "Si", "Si", "Si", "Ti", "Ti", "Ti", "Ti", "Ti", "Ti", "Si", "Si", "Si", "Si", "Si", "Si", "Ti", "Ti", "Ti", "Ti", "Ti", "Ti", "Si", "Si", "Si", "Si", "Si", "Si", "Ti", "Ti", "Ti", "Ti", "Ti", "Ti"], "cartesian_positions_angstrom": [[-3.919, 1.611, -16.552], [-1.15, 3.561, -16.541], [-6.69, 5.513, -16.514], [-1.729, 1.426, -15.822], [-7.32, 3.38, -15.8], [-4.469, 5.404, -15.786], [-3.184, 3.481, -15.05], [-0.398, 5.438, -15.041], [-5.921, 1.542, -15.034], [-5.928, 4.45, -14.012], [-0.494, 2.424, -13.855], [-3.086, 0.651, -13.796], [-7.243, 0.475, -13.313], [-1.847, 4.417, -13.276], [-4.55, 2.546, -13.235], [-6.865, 2.678, -11.836], [-0.4, 5.471, -11.788], [-1.776, 1.506, -11.731], [-4.358, 5.315, -11.631], [-1.995, 2.914, -9.537], [-8.319, 4.517, -9.48], [-4.145, 4.324, -9.305], [-6.261, 2.856, -9.214], [-2.077, 1.523, -7.351], [-0.066, 5.879, -7.333], [-4.115, 5.906, -7.31], [-6.272, 1.373, -7.204], [-2.087, 2.952, -5.218], [-6.262, 2.952, -5.218], [-4.174, 4.428, -5.218], [0.0, 4.428, -5.218], [0.0, 0.0, -3.131], [-4.174, 0.0, -3.131], [-2.087, 1.476, -3.131], [-6.262, 1.476, -3.131], [-6.262, 2.952, -1.044], [-2.087, 2.952, -1.044], [0.0, 4.428, -1.044], [-4.174, 4.428, -1.044], [-4.174, 0.0, 1.044], [0.0, 0.0, 1.044], [-6.262, 1.476, 1.044], [-2.087, 1.476, 1.044], [-2.087, 2.952, 3.131], [-6.262, 2.952, 3.131], [-4.174, 4.428, 3.131], [0.0, 4.428, 3.131], [0.0, 0.0, 5.218], [-4.174, 0.0, 5.218], [-2.087, 1.476, 5.218], [-6.262, 1.476, 5.218], [-6.3, 3.019, 7.262], [-2.064, 2.844, 7.38], [0.008, 4.606, 7.399], [-4.138, 4.393, 7.441], [-7.569, 0.829, 8.81], [-2.384, 1.502, 9.892], [-4.146, 4.145, 9.99], [-8.114, 3.644, 10.012], [-5.509, 0.096, 10.163], [-2.574, 4.977, 11.49], [-5.536, 2.964, 11.489], [-0.028, 1.023, 11.44], [-4.193, 0.967, 12.041], [-6.794, 5.052, 12.115], [-1.374, 2.982, 12.282], [-6.923, 2.025, 13.221], [-4.11, 3.98, 13.252], [-1.328, 0.055, 13.286], [-8.213, 3.924, 14.023], [-2.716, 1.905, 14.051], [-5.431, 5.88, 14.05], [-4.898, 2.113, 14.756], [-7.639, 0.143, 14.748], [-2.082, 4.041, 14.749], [-3.434, 0.04, 15.646], [-0.651, 2.026, 15.628], [-6.216, 4.007, 15.64], [-3.442, 3.008, 16.621], [-0.646, 4.986, 16.611], [-6.214, 1.046, 16.628], [-2.104, 1.138, 17.518], [-7.67, 3.106, 17.518], [-4.888, 5.07, 17.531], [-5.447, 2.906, 18.148], [-2.658, 4.874, 18.138], [-8.23, 0.94, 18.14], [-4.114, 1.027, 19.054], [-1.331, 2.997, 19.055], [-6.899, 4.965, 19.057], [-4.112, 3.985, 20.026], [-1.33, 0.044, 20.028], [-6.901, 2.01, 20.024], [-2.659, 1.924, 20.935], [-8.225, 3.888, 20.94], [-5.446, 5.861, 20.941], [-4.887, 2.123, 21.555], [-2.1, 4.088, 21.556], [-7.67, 0.151, 21.566], [-3.427, 0.067, 22.447], [-0.649, 2.027, 22.466], [-6.214, 3.998, 22.468], [-3.428, 3.012, 23.431], [-0.642, 4.961, 23.456], [-6.215, 1.052, 23.452]]}}, {"contact_face": "(100)", "contact_strains_percent": [2.5, -0.5], "area_angstrom2": 73.9, "formula": "In35P39Si40Ti49", "electron_barrier_eV": 0.29, "hole_barrier_eV": 1.05, "interface_energy_J_per_m2": 0.69, "rough_electron_barriers_at_the_semiconductors_upper_and_lower_faces_from_the_field_in_its_middle_eV": [0.43, 0.15], "depth_of_the_deepest_atom_whose_bonding_differs_from_the_bulks_angstrom": 4.0, "k_mesh": [4, 4, 1], "largest_force_eV_per_angstrom": 0.093, "relaxation_settled": true, "thickest_mixed_layer_angstrom": 1.0, "contact_atoms": 89, "contact_atoms_over_3.6_angstrom_from_the_semiconductors": 62, "structure_from_the_learned_potential": {"lattice_angstrom": [[4.174, 5.904, 0.0], [-8.349, 5.904, 0.0], [-4.087, 0.63, 43.449]], "species": ["Ti", "Ti", "Ti", "Ti", "Si", "Si", "Si", "Si", "Si", "Si", "Si", "Si", "Ti", "Ti", "Ti", "Ti", "Ti", "Ti", "Ti", "Ti", "P", "P", "P", "P", "In", "P", "In", "In", "In", "In", "P", "In", "P", "P", "P", "In", "P", "P", "In", "In", "In", "In", "In", "P", "P", "P", "In", "In", "In", "P", "P", "P", "In", "In", "In", "P", "P", "P", "In", "In", "In", "P", "P", "P", "In", "In", "In", "P", "P", "P", "In", "In", "In", "P", "P", "P", "In", "P", "In", "In", "P", "P", "In", "In", "P", "P", "In", "In", "Ti", "P", "In", "P", "P", "P", "P", "Ti", "Ti", "Ti", "Ti", "Ti", "Ti", "Ti", "Ti", "Si", "Si", "Si", "Si", "Si", "Si", "Si", "Si", "Ti", "Ti", "Ti", "Ti", "Ti", "Ti", "Ti", "Ti", "Si", "Si", "Si", "Si", "Si", "Si", "Si", "Si", "Ti", "Ti", "Ti", "Ti", "Ti", "Ti", "Ti", "Ti", "Si", "Si", "Si", "Si", "Si", "Si", "Si", "Si", "Ti", "Ti", "Ti", "Ti", "Ti", "Ti", "Ti", "Ti", "Si", "Si", "Si", "Si", "Si", "Si", "Si", "Si", "Ti", "Ti", "Ti", "Ti"], "cartesian_positions_angstrom": [[-0.983, 9.15, -16.484], [1.123, 3.261, -16.484], [3.194, 6.168, -16.483], [-3.045, 6.198, -16.459], [-5.254, 7.716, -15.644], [1.023, 7.743, -15.644], [-1.039, 4.76, -15.575], [-3.127, 10.71, -15.557], [-0.87, 2.382, -15.088], [-3.021, 8.374, -15.058], [-5.022, 5.386, -15.035], [1.206, 5.44, -15.016], [-5.176, 9.851, -14.249], [-1.016, 6.963, -14.206], [-3.025, 3.948, -14.18], [-7.178, 6.934, -14.076], [0.198, 3.809, -13.367], [-1.908, 9.785, -13.223], [-4.289, 7.114, -13.218], [1.968, 7.154, -13.206], [-0.011, 8.435, -12.532], [-6.19, 8.681, -12.35], [-6.174, 5.972, -11.932], [-1.634, 3.362, -11.924], [3.771, 5.492, -11.761], [-2.295, 7.408, -11.759], [0.012, 5.83, -11.389], [-3.675, 5.119, -11.369], [2.052, 2.952, -9.608], [-2.159, 8.797, -9.496], [-4.213, 10.308, -9.466], [-1.959, 3.046, -9.281], [0.078, 4.56, -9.195], [-4.19, 4.234, -9.112], [-6.291, 7.416, -7.427], [-4.127, 11.746, -7.339], [-2.123, 7.391, -7.336], [-2.0, 1.448, -7.309], [-4.22, 5.955, -7.251], [0.018, 6.022, -7.172], [-2.087, 8.855, -5.218], [-6.262, 8.855, -5.218], [-2.087, 2.952, -5.218], [-4.174, 4.428, -5.218], [-4.174, 10.331, -5.218], [0.0, 4.428, -5.218], [-4.174, 5.904, -3.131], [-4.174, 11.807, -3.131], [0.0, 5.904, -3.131], [-2.087, 7.38, -3.131], [-6.262, 7.38, -3.131], [2.087, 7.38, -3.131], [-2.087, 8.855, -1.044], [-6.262, 8.855, -1.044], [-2.087, 2.952, -1.044], [-4.174, 4.428, -1.044], [-4.174, 10.331, -1.044], [0.0, 4.428, -1.044], [-4.174, 5.904, 1.044], [-8.349, 5.904, 1.044], [0.0, 5.904, 1.044], [-2.087, 7.38, 1.044], [-6.262, 7.38, 1.044], [2.087, 7.38, 1.044], [-2.087, 8.855, 3.131], [-6.262, 8.855, 3.131], [-2.087, 2.952, 3.131], [-4.174, 4.428, 3.131], [-4.174, 10.331, 3.131], [0.0, 4.428, 3.131], [-4.174, 5.904, 5.218], [-8.349, 5.904, 5.218], [0.0, 5.904, 5.218], [-2.087, 7.38, 5.218], [-6.262, 7.38, 5.218], [2.087, 7.38, 5.218], [-2.076, 3.04, 7.173], [-4.228, 4.364, 7.225], [-6.25, 8.904, 7.304], [-2.108, 8.754, 7.391], [-4.148, 10.356, 7.428], [-0.014, 4.576, 7.498], [-1.13, 6.684, 9.217], [-3.904, 5.888, 9.243], [-6.101, 7.281, 9.309], [-2.009, 1.813, 9.375], [-0.022, 0.072, 9.544], [-0.127, 3.573, 10.084], [0.34, 8.249, 11.157], [-4.186, 4.734, 11.644], [-6.069, 8.318, 11.63], [0.288, 5.962, 11.765], [-2.026, 7.733, 11.763], [-3.958, 11.217, 12.112], [-1.747, 2.915, 12.152], [-1.993, 9.861, 12.895], [2.378, 6.556, 12.927], [-3.924, 6.796, 12.915], [0.226, 3.938, 12.957], [-0.866, 6.833, 13.817], [-3.04, 3.924, 13.867], [-5.054, 9.787, 13.932], [-7.17, 6.77, 13.959], [-0.966, 2.416, 14.69], [-3.068, 8.381, 14.744], [-5.145, 5.428, 14.759], [1.141, 5.398, 14.808], [-2.862, 6.041, 15.253], [-0.811, 8.978, 15.256], [1.282, 3.053, 15.316], [3.38, 6.018, 15.384], [-0.9, 4.585, 16.135], [1.207, 7.583, 16.143], [-5.048, 7.562, 16.182], [-2.964, 10.508, 16.187], [-1.915, 7.559, 17.13], [2.253, 4.581, 17.181], [-3.999, 4.601, 17.119], [0.179, 1.655, 17.175], [0.235, 6.031, 17.978], [-3.931, 8.979, 18.019], [-1.845, 3.075, 17.993], [-6.014, 6.027, 18.012], [-2.004, 5.403, 18.573], [-6.173, 8.346, 18.613], [0.083, 8.357, 18.578], [-4.087, 11.306, 18.605], [0.155, 3.878, 19.436], [-4.009, 6.819, 19.44], [2.237, 6.825, 19.437], [-1.924, 9.774, 19.441], [-0.888, 6.824, 20.417], [-5.061, 9.778, 20.437], [-2.974, 3.875, 20.419], [-7.148, 6.822, 20.438], [1.127, 5.403, 21.273], [-3.043, 8.352, 21.273], [-0.959, 2.449, 21.269], [-5.13, 5.4, 21.275], [-2.888, 6.028, 21.868], [1.282, 3.08, 21.871], [-0.8, 8.979, 21.864], [3.369, 6.031, 21.871], [-0.875, 4.6, 22.712], [-5.047, 7.556, 22.713], [1.215, 7.558, 22.714], [-2.961, 10.505, 22.714], [-1.916, 7.56, 23.7], [2.258, 4.606, 23.704], [-4.008, 4.598, 23.701], [0.167, 1.653, 23.702], [0.241, 6.03, 24.541], [-3.936, 8.981, 24.553], [-1.844, 3.077, 24.557], [-6.02, 6.033, 24.544], [-2.007, 5.407, 25.126], [-6.183, 8.356, 25.138], [0.089, 8.349, 25.146], [-4.082, 11.309, 25.142], [0.16, 3.898, 26.001], [-4.029, 6.819, 25.992], [2.238, 6.81, 25.993], [-1.925, 9.786, 25.98]]}, "structure_relaxed_in_r2scan": {"lattice_angstrom": [[4.174, 5.904, 0.0], [-8.349, 5.904, 0.0], [-4.086, 0.618, 43.368]], "species": ["Ti", "Ti", "Ti", "Ti", "Si", "Si", "Si", "Si", "Si", "Si", "Si", "Si", "Ti", "Ti", "Ti", "Ti", "Ti", "Ti", "Ti", "Ti", "P", "P", "P", "P", "In", "P", "In", "In", "In", "In", "P", "In", "P", "P", "P", "In", "P", "P", "In", "In", "In", "In", "In", "P", "P", "P", "In", "In", "In", "P", "P", "P", "In", "In", "In", "P", "P", "P", "In", "In", "In", "P", "P", "P", "In", "In", "In", "P", "P", "P", "In", "In", "In", "P", "P", "P", "In", "P", "In", "In", "P", "P", "In", "In", "P", "P", "In", "In", "Ti", "P", "In", "P", "P", "P", "P", "Ti", "Ti", "Ti", "Ti", "Ti", "Ti", "Ti", "Ti", "Si", "Si", "Si", "Si", "Si", "Si", "Si", "Si", "Ti", "Ti", "Ti", "Ti", "Ti", "Ti", "Ti", "Ti", "Si", "Si", "Si", "Si", "Si", "Si", "Si", "Si", "Ti", "Ti", "Ti", "Ti", "Ti", "Ti", "Ti", "Ti", "Si", "Si", "Si", "Si", "Si", "Si", "Si", "Si", "Ti", "Ti", "Ti", "Ti", "Ti", "Ti", "Ti", "Ti", "Si", "Si", "Si", "Si", "Si", "Si", "Si", "Si", "Ti", "Ti", "Ti", "Ti"], "cartesian_positions_angstrom": [[-0.985, 9.168, -16.457], [1.124, 3.274, -16.455], [3.186, 6.183, -16.47], [-3.053, 6.202, -16.434], [-5.27, 7.712, -15.637], [1.02, 7.757, -15.656], [-1.031, 4.766, -15.582], [-3.135, 10.719, -15.565], [-0.887, 2.396, -15.089], [-3.037, 8.389, -15.06], [-5.035, 5.401, -15.018], [1.195, 5.469, -15.004], [-5.191, 9.852, -14.271], [-1.012, 6.97, -14.234], [-3.032, 3.974, -14.195], [-7.217, 6.92, -14.044], [0.209, 3.803, -13.373], [-1.914, 9.767, -13.229], [-4.271, 7.158, -13.193], [1.973, 7.194, -13.194], [0.001, 8.433, -12.544], [-6.145, 8.699, -12.318], [-6.206, 5.984, -11.96], [-1.619, 3.436, -11.928], [3.733, 5.465, -11.777], [-2.276, 7.4, -11.757], [0.044, 5.821, -11.397], [-3.711, 5.125, -11.421], [2.074, 2.96, -9.587], [-2.166, 8.802, -9.503], [-4.208, 10.324, -9.466], [-1.972, 3.063, -9.285], [0.084, 4.546, -9.192], [-4.201, 4.252, -9.15], [-6.286, 7.411, -7.409], [-4.137, 11.753, -7.342], [-2.119, 7.393, -7.333], [-2.009, 1.462, -7.308], [-4.21, 5.945, -7.259], [0.02, 6.013, -7.18], [-2.087, 8.855, -5.218], [-6.262, 8.855, -5.218], [-2.087, 2.952, -5.218], [-4.174, 4.428, -5.218], [-4.174, 10.331, -5.218], [0.0, 4.428, -5.218], [-4.174, 5.904, -3.131], [-4.174, 11.807, -3.131], [0.0, 5.904, -3.131], [-2.087, 7.38, -3.131], [-6.262, 7.38, -3.131], [2.087, 7.38, -3.131], [-2.087, 8.855, -1.044], [-6.262, 8.855, -1.044], [-2.087, 2.952, -1.044], [-4.174, 4.428, -1.044], [-4.174, 10.331, -1.044], [0.0, 4.428, -1.044], [-4.174, 5.904, 1.044], [-8.349, 5.904, 1.044], [0.0, 5.904, 1.044], [-2.087, 7.38, 1.044], [-6.262, 7.38, 1.044], [2.087, 7.38, 1.044], [-2.087, 8.855, 3.131], [-6.262, 8.855, 3.131], [-2.087, 2.952, 3.131], [-4.174, 4.428, 3.131], [-4.174, 10.331, 3.131], [0.0, 4.428, 3.131], [-4.174, 5.904, 5.218], [-8.349, 5.904, 5.218], [0.0, 5.904, 5.218], [-2.087, 7.38, 5.218], [-6.262, 7.38, 5.218], [2.087, 7.38, 5.218], [-2.031, 3.036, 7.181], [-4.167, 4.39, 7.201], [-6.225, 8.893, 7.316], [-2.011, 8.796, 7.373], [-4.117, 10.346, 7.418], [0.02, 4.578, 7.483], [-1.226, 6.739, 9.23], [-3.864, 5.761, 9.333], [-6.019, 7.25, 9.322], [-1.963, 1.852, 9.404], [0.022, 0.103, 9.517], [-0.107, 3.612, 10.104], [0.294, 8.254, 11.212], [-4.204, 4.729, 11.75], [-6.102, 8.317, 11.646], [0.288, 5.951, 11.752], [-2.054, 7.697, 11.799], [-4.002, 11.221, 12.123], [-1.78, 2.918, 12.175], [-2.046, 9.856, 12.91], [2.349, 6.584, 12.973], [-3.962, 6.796, 12.976], [0.172, 3.946, 12.992], [-0.88, 6.816, 13.843], [-3.046, 3.92, 13.928], [-5.069, 9.79, 13.98], [-7.196, 6.755, 14.01], [-0.985, 2.414, 14.751], [-3.072, 8.372, 14.79], [-5.154, 5.41, 14.801], [1.128, 5.388, 14.839], [-2.874, 6.04, 15.308], [-0.822, 8.966, 15.295], [1.265, 3.053, 15.346], [3.358, 6.01, 15.425], [-0.909, 4.59, 16.156], [1.185, 7.574, 16.175], [-5.064, 7.56, 16.195], [-2.984, 10.516, 16.204], [-1.925, 7.557, 17.176], [2.233, 4.585, 17.207], [-4.018, 4.599, 17.164], [0.156, 1.656, 17.206], [0.216, 6.031, 18.002], [-3.945, 8.978, 18.024], [-1.864, 3.079, 18.005], [-6.031, 6.028, 18.02], [-2.015, 5.396, 18.588], [-6.182, 8.342, 18.615], [0.078, 8.351, 18.593], [-4.098, 11.301, 18.616], [0.148, 3.873, 19.42], [-4.02, 6.818, 19.429], [2.232, 6.825, 19.422], [-1.935, 9.773, 19.432], [-0.894, 6.82, 20.422], [-5.067, 9.774, 20.438], [-2.981, 3.874, 20.428], [-7.153, 6.816, 20.439], [1.123, 5.398, 21.254], [-3.048, 8.347, 21.256], [-0.965, 2.446, 21.253], [-5.134, 5.396, 21.258], [-2.9, 6.031, 21.85], [1.269, 3.079, 21.846], [-0.813, 8.981, 21.845], [3.358, 6.03, 21.849], [-0.886, 4.606, 22.665], [-5.062, 7.561, 22.672], [1.199, 7.559, 22.671], [-2.972, 10.509, 22.675], [-1.923, 7.557, 23.674], [2.244, 4.601, 23.676], [-4.017, 4.604, 23.673], [0.157, 1.652, 23.679], [0.232, 6.028, 24.502], [-3.945, 8.98, 24.502], [-1.852, 3.078, 24.501], [-6.033, 6.038, 24.499], [-2.012, 5.4, 25.082], [-6.184, 8.353, 25.096], [0.086, 8.349, 25.098], [-4.089, 11.302, 25.093], [0.153, 3.884, 25.929], [-4.029, 6.815, 25.919], [2.242, 6.813, 25.915], [-1.93, 9.787, 25.906]]}}], "notes_on_the_results": {"notes": ["in cells 1 and 2 the two interfaces together are rich in the semiconductor's anions, as the search could choose among a face's endings and add atoms; a real contact with fewer to draw on could have another barrier", "at electron barriers under 0.09 eV the Fermi level is inside r²SCAN's own conduction band, whose electrons may hold the barrier up", "in 1 of its 2 cells the two crystals have mixed, so the interface isn't abrupt: the barrier there is that of the mixed layer found, and not of the contact's own crystal and face, and the interface energy includes the heat of that reaction, as far as this thin cell and short search let it go", "the search could add or remove atoms at the chemical potentials given, as if from a reservoir, and the interface energy includes what that gained; had the two crystals been their only source, with pure elements left over, the same cells would give 1.55 J/m², or less if those elements reacted in turn"]}, "run_times": ["structure search with the learned potential PET-MAD, 3 runs (105 to 163 atoms): 552 to 961 s each on 16 vCPUs (AMD EPYC).", "r²SCAN relaxation in our DFT code, 2 runs (105 to 163 atoms): 53 to 243 s each on 16 vCPUs (AMD EPYC, Intel Xeon).", "r²SCAN single point in our DFT code (105 atoms): 361 s on 16 vCPUs (Intel Xeon).", "r²SCAN single point in our DFT code (163 atoms): 559 s on 16 vCPUs (Intel Xeon)."]}